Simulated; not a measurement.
{"formula": "CaZn2(O2)(PO4)2", "space_group": "C2/c", "property": "altermagnetism and spin splitting", "method": {"name": "r²SCAN", "program": "dft", "known_error": "Its classing of a given order agreed with a second analysis for all 137 antiferromagnets in our tests, and r²SCAN overstated the largest splitting by 40% in the one metal that we set against photoemission (Yang et al., arXiv:2405.12575)."}, "notes": ["These values belong to the calculated collinear order, which may well not be the real one, and another order would have others.", "A mean splitting is over a k-mesh with points where symmetry allows no splitting, which in our tests made it typically 5% too low, and can hide most of a small one.", "The remaining notes are on the crystal's structure and ground state.", "Where the moments lie on non-metals, the gap in r²SCAN can be far narrower than a hybrid functional's.", "r²SCAN can choose the wrong magnetic order, or give one to a crystal that really has none."], "values": {"is_altermagnet": true, "largest_spin_moment_within_a_sphere_μB": 0.56, "wave_type": "d", "mean_splitting_in_the_top_1_eV_of_filled_states_eV": 0.005, "mean_splitting_in_the_bottom_1_eV_of_empty_states_eV": 0.0, "largest_splitting_in_those_filled_states_eV": 0.036, "is_clearly_below_other_sorts_of_order": false, "best_other_order_less_best_altermagnet_meV_per_magnetic_atom": 0.0}, "structure": {"cell": {"a": 17.415, "b": 7.445, "c": 6.649, "beta": 109.12}, "sites": [["Ca", "4e", 0, 0.1209, 0.25], ["Zn", "8f", 0.2132, 0.4906, 0.4694], ["P", "8f", 0.1489, 0.1777, 0.6705], ["O", "8f", 0.0221, 0.4388, 0.0417], ["O", "8f", 0.0737, 0.0585, 0.6099], ["O", "8f", 0.1447, 0.2833, 0.4662], ["O", "8f", 0.1519, 0.2983, 0.857], ["O", "8f", 0.2275, 0.0576, 0.7322]], "relaxed_in": "r²SCAN", "starting_structure": "a calculated one from the Alexandria database"}, "ground_state": {"method": "r²SCAN", "program": "dft", "energy_above_hull_meV_per_atom": 36, "magnetic_order": "antiferromagnetic"}, "notes_on_the_results": {"notes": ["In the calculated order, spins are parallel out to 1.20 Å, and opposed in all of the O1–O1 pairs at 3.11 Å and in all at 3.45 Å. An element's sites are numbered as they come in the structure. The real crystal's pattern can be another.", "It is an altermagnet, of d-wave type. No translation or inversion takes one spin's atoms to the other's, but a twofold rotation does. So the two spins' bands are split, with a sign that changes across two surfaces through Γ. Of the orders that were searched, the best that isn't an altermagnet lies within 0.5 meV per magnetic atom of it, which is too close to rank. That compares the best order of each sort on the structure and k-points of the search's rougher runs, and so leaves out what each gains by relaxing. The two oppose about the same shares of the near pairs of spins, so a list of orders by those shares may show them as one. An order that alternates from cell to cell is no altermagnet. For each of the 5 distinct ways to double the cell, the one that is most like this order was also run, with no atom moved from this order's own relaxed structure. The lowest of those, which alternates across the (100) planes, lies within 0.5 meV per magnetic atom of it, which is too close to rank. The energy that is given for the best other order counts the lowest of the doubled cells too.", "The splittings leave out spin–orbit coupling, and are between each band and the same band of the other spin at its k-point. The largest splitting found in the top 1 eV of the filled states is 0.036 eV, between −0.48 and −0.45 eV from the valence top, at a point near k = (0.02, 0.5, 0.14). Bands are paired in order of energy, which understates a splitting where they cross. Here k is in the reciprocal axes of the conventional cell."]}, "run_times": {"this_property": ["r²SCAN single point, 6 runs (spin-polarised): from 27 s (30 atoms, 64 k-points) to 64 s (60 atoms, 32 k-points) on 16 vCPUs (AMD EPYC), summing to 4.5 min."]}}